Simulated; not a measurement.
{"formula": "V2CoPd", "space_group": "P4/mmm", "property": "orbital make-up of the electronic states", "method": {"name": "r²SCAN, with Löwdin's projections of the states", "program": "our DFT code", "known_error": "In our tests on 61 crystals, our DFT code and VASP agreed within 0.05 eV on a centre and 1 point on a share nine times in ten, but another choice of orbitals often changes a share by 10 to 60% of itself, and typically moves a centre by 0.1 eV, or by 0.3 for an early metal's d and 0.7 for a metal's p."}, "notes": ["Our DFT code projects the states on free atoms' orbitals, made orthogonal by Löwdin's method, and our own script averages over energy, so counts and shares are approximate.", "A shell's centre is the mean energy of the middle 80% of its filled states, over all its element's atoms, and its marks are the means around their 10% and 90% points. Its count includes its share of the bonds, so a formally empty shell has one too.", "Energies are from the Fermi level, and states are counted down to −12 eV, or −17 for V 3d. A shell may have gaps between its marks, so its centre is a mean and needn't be a level. Weight in a distant band can pull a mark far out, and the centre too.", "Densities of states are of both spins, and are converged to about 5%, except beside narrow peaks and in dips. Those at the Fermi level are averaged over about 0.1 eV, so beside a steep edge they take in its tail.", "The rest of the states lies in shells that aren't named, such as most elements' outer s, or in no orbital, as between the atoms. Most metals' empty p shells aren't projected on, so their neighbours' counts and shares take in part of that weight.", "The remaining notes are on the crystal's structure and ground state.", "r²SCAN puts the magnetic metals Cr, Fe and Co too low in energy beside many of their compounds, so one that has been made can seem unstable, most of all where that element is among its competing phases.", "r²SCAN can give a metal moments that are too large, or that the real one lacks, and can choose the wrong order."], "caution": "The crystal's structure or ground state is in some doubt; see the notes after the results.", "values": {"filled_shells": {"V 3d": {"electrons_per_atom": 3.9, "centre_eV": -1.77, "lower_mark_eV": -4.3, "upper_mark_eV": -0.3}, "Co 3d": {"electrons_per_atom": 7.7, "centre_eV": -2.52, "lower_mark_eV": -4.0, "upper_mark_eV": -1.0}, "Pd 4d": {"electrons_per_atom": 9.2, "centre_eV": -3.8, "lower_mark_eV": -5.3, "upper_mark_eV": -1.8}}, "states_at_the_fermi_level_per_eV_per_atom": 0.83, "mean_states_per_eV_per_atom_in_ranges_from_the_fermi_level": {"−1.5 to 0 eV": 1.15, "−0.3 to 0 eV": 1.05, "0 to 0.3 eV": 0.73, "0 to 1.5 eV": 0.99}, "shares_at_the_fermi_level_percent": {"V 3d": 69, "Co 3d": 13, "Pd 4d": 7, "the rest": 11}, "states_at_the_fermi_level_per_eV_per_atom_of_its_element": {"V 3d": 1.15, "Co 3d": 0.45, "Pd 4d": 0.23}}, "structure": {"cell": {"a": 2.661, "c": 7.311}, "sites": [["V", "2g", 0, 0, 0.2288], ["Co", "1c", 0.5, 0.5, 0], ["Pd", "1d", 0.5, 0.5, 0.5]], "relaxed_in": "r²SCAN", "starting_structure": "a calculated one from the Alexandria database"}, "ground_state": {"method": "r²SCAN", "program": "our DFT code", "energy_above_hull_meV_per_atom": 67, "magnetic_order": "antiferromagnetic"}, "notes_on_the_results": {"notes": ["Within 1.5 eV of the Fermi level the density of states, per eV and atom and averaged over about 0.1 eV, is highest (1.55) at the lower end of that range. Within 1.5 eV of the Fermi level it is lowest (0.65) at +0.45 eV.", "The remaining notes are on the crystal's structure and ground state.", "In its magnetic order, a distortion strains the crystal by up to 0.6%, which is averaged out in the structure that is given."]}, "run_times": {"this_property": ["Our DFT code, r²SCAN single point with density of states (8 atoms, 450 k-points, 2,754-point k-mesh for the density of states, spin-polarised): 18 s on 16 vCPUs (AMD EPYC)."]}}